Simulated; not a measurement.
{"formula": "Cs3TlMn2Cl9", "space_group": "P-3m1", "property": "Bader charges", "method": {"name": "r²SCAN+U+rVV10 (U = 1.7 eV on Mn), with Bader's analysis of the density", "program": "our DFT code", "known_error": "In our tests on over 100 crystals, our DFT code's and VASP's mean charges of an element differed by 0.01 e in the median, and by about 0.3 e at most, in perchlorates, where our DFT code's match a calculation with all the electrons."}, "notes": ["Sites are numbered by element in the order of the structure's list, and are given only where an element's atoms differ by 0.05 e or more.", "A Bader charge is not an oxidation state: in a salt it's usually smaller, and in an alloy it also counts how the atoms share the space.", "Our own script averages the atoms' charges, and gives any maximum of the density on a bond between two like atoms of a non-metal or metalloid to those atoms.", "Electrons between the atoms, as in an electride, count as an atom's unless the density has a maximum there.", "The values leave out spin–orbit coupling.", "The remaining notes are on the crystal's structure and ground state.", "r²SCAN+U+rVV10 can choose the wrong magnetic order, or give one to a crystal that really has none."], "caution": "The crystal's structure or ground state is in some doubt; see the notes after the results.", "values": {"mean_charges_e": {"Cs": 0.88, "Tl": 0.99, "Mn": 1.48, "Cl": -0.73}, "charges_of_unlike_sites_e": {"Cl1": -0.77, "Cl2": -0.71}, "mean_basin_volumes_Å3": {"Cs": 36.7, "Tl": 22.5, "Mn": 11.0, "Cl": 30.1}}, "structure": {"cell": {"a": 7.361, "c": 9.069}, "sites": [["Cs", "1a", 0, 0, 0], ["Cs", "2d", "1/3", "2/3", 0.3343], ["Tl", "1b", 0, 0, 0.5], ["Mn", "2d", "1/3", "2/3", 0.8446], ["Cl", "3e", 0.5, 0, 0], ["Cl", "6i", 0.1764, 0.8236, 0.6829]], "relaxed_in": "r²SCAN+U+rVV10 (U = 1.7 eV on Mn)", "starting_structure": "a calculated one from the Alexandria database"}, "ground_state": {"method": "r²SCAN+U+rVV10", "program": "our DFT code", "energy_above_hull_meV_per_atom": 27, "magnetic_order": "antiferromagnetic"}, "notes_on_the_results": {"notes": ["The remaining notes are on the crystal's structure and ground state.", "The ground state's Fermi level lies about 1.1 eV below a gap of about 2.8 eV, with 2 holes between them for every 30 atoms.", "The crystal comes out as a metal with its U, which suits insulators: a U favours moments, and an order of charges or orbitals that would open a gap can be missed."]}, "run_times": {"this_property": ["Our DFT code, r²SCAN+U+rVV10 single point with Bader charges (30 atoms, 144 k-points, spin-polarised): 67 s on 16 vCPUs (Intel Xeon)."]}}